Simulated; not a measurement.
{"material": "amorphous P₀.₈La₀.₂O₂.₃ on GaN", "family": "amorphous insulators on GaN and silicon carbide", "design": {"channel": "GaN", "host": "P", "guest": "La", "share": 0.2, "nitrogen": 0}, "what": "band alignment of amorphous P₀.₈La₀.₂O₂.₃ on GaN(0001)", "method": "The line-up is the mean of 10 stacks in r²SCAN, and the insulator's edges are the median of 6 vibrating cells in dielectric-dependent PBE0. All were quenched with the learned potential PET-MAD. The channel's edges are HSE06's, with spin–orbit coupling. The code is our DFT code, but for the channel's lattice and spin–orbit shift and the permittivity, which are VASP's. The interfaces are abrupt, with no interlayer. A stack has a gap if r²SCAN gives it over 0.3 eV at its one k-point. The others are averaged in, and the barriers are unsound if they are the majority. The optical permittivity is from r²SCAN in VASP.", "check_against_measurements": {"summary": "Barriers for holes were compared with 18 photoemission values from three groups, mostly of simple oxides on GaN. A change of insulator within one group's values was 0.63 eV off, against 1.03 eV for predicting no change, but among the metal oxides alone it was hardly better than predicting no change. Barriers for electrons failed the same check (1.6 eV off, no better than no change), and oxynitrides, the interface's own dipole and the other properties are unchecked.", "properties": {"barrier for holes": {"bar": "missed, with an error in a change of 0.63 eV, where 0.5 was allowed and predicting no change gives 1.03", "least_change_taken_as_resolved": "0.65 eV"}}, "failed": {"barrier for electrons": "an error in a change of 1.63 eV, against a bar of 0.50 and 1.60 for predicting no change"}}, "known_limit": "Against 12 measured cases on GaN and SiC, ten of this method's conduction edges were within about 0.8 eV, as often high as low. MgO's was about 3 eV too low, and that of an oxide of Al and Ti 1.5 eV too high. So a change in the barrier for electrons between insulators was no better than predicting none.", "caveats": ["By our own rule, a cell is partly crystallised if its cations' strongest Bragg peak is over half a perfect crystal's. Glassy ones have 0.15 to 0.4 of it, and some lie between.", "The hybrid's gaps of these glasses can miss those of real films by about 2 eV either way. Silica's is 9.9 eV against a measured 8.9 (Afanas'ev and Stesmans, 2000), and MgO's barriers on GaN are 2.3 eV for holes and 0.1 for electrons, against a measured 1.2 and 2.8 (Supardan and colleagues, 2019)."], "percent_of_stacks_with_a_gap": 90.0, "channel_gap_ev": 3.154, "values": {"electron_barrier_ev": 4.563, "hole_barrier_ev": 1.315, "insulator_gap_ev": 9.032, "density_g_cm3": 2.716, "optical_permittivity": 2.275}, "standard_errors_of_sampling": {"electron_barrier_ev": 0.214, "hole_barrier_ev": 0.219, "insulator_gap_ev": 0.08, "density_g_cm3": 0.058, "optical_permittivity": 0.022}, "partly_crystallised_but_counted_with_the_rest": {"stacks": "0 of 10", "cells_of_the_glass": "0 of 6"}, "definitions": "The barrier for holes is the channel's valence edge less the insulator's, and that for electrons is the insulator's conduction edge less the channel's. By our own rule, the glass's valence edge passes over one filled level for every 20 anions, which in oxides usually puts it 0.2 to 0.7 eV under the highest, and with nitrogen can put it further. Its conduction edge passes over up to as many empty levels that are spread over fewer than ten atoms.", "run_times": ["r²SCAN and HSE06 on the channel's crystal in our DFT code (4 atoms): 11 s on 16 vCPUs (Intel Xeon).", "melt, quench and vibrations of the glass with PET-MAD, 6 runs (99 atoms): 812 to 2,364 s each on 4 vCPUs (AMD EPYC, Intel Xeon).", "r²SCAN relaxation of the glass in our DFT code, 6 runs (99 atoms): 220 to 445 s each on 16 vCPUs (AMD EPYC).", "levels of the glass in our DFT code, once with HSE06 and twice with dielectric-dependent PBE0, 6 runs (99 atoms): 234 to 857 s each on 16 vCPUs (AMD EPYC, Intel Xeon).", "melt and quench of the insulator on the channel with PET-MAD, 10 runs (289 atoms): 645 to 1,765 s each on 16 vCPUs (AMD EPYC, Intel Xeon).", "r²SCAN relaxation of the stack in our DFT code, 10 runs (379 atoms): 532 to 1,893 s each on 16 vCPUs (AMD EPYC, Intel Xeon)."]}